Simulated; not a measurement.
{"material": "amorphous LaAlO₃", "defect": "Y in place of La", "method": "These results are calculated by density functional theory, in the hybrid HSE06 unless a key names another functional. The film is modelled by 6 periodic cells, with no surface, which were chosen from 8 for a low energy and a wide gap. First the learned potential PET-MAD-S 1.6 quenched them from the melt at about 60 K/ps, with springs to keep hot anions from pairing. r²SCAN then aged each by keeping whichever of over 100 local disturbances lowered it, and r²SCAN+rVV10 relaxed it to zero stress. Plain r²SCAN then relaxed its atoms once more. Each site is a random La atom of a cell. The film only relaxes about the defect, and isn't melted or annealed with it, so an impurity that was there during growth may be bonded otherwise. Our plane-wave PAW DFT code relaxed each charge at fixed volume and spin, first in r²SCAN (500 eV) from distorted starts and from the neighbouring charges' structures, and then in HSE06 (450 eV) from the best of those, at the k-point (¼, ¼, ¼), with Γ too for the band edges. Spin–orbit coupling and zero-point motion are left out. Charged cells have Kumagai and Oba's correction, and vertical levels that of Gake et al., both in our own code, with the film's dielectric constants from perturbation theory in r²SCAN, at Γ in one to three of its cells.", "known_error": "In our tests, mostly on vacancies, H and main-group guests in oxides and nitrides, a site's thermodynamic level in HSE06 moved by 0.05 eV in VASP at the same structures (root mean square), by 0.2 in a cell four times as large, and by 0.2 with 60% more starts, which moved a mean of six sites by 0.1. Most hardly moved, and a few by 1 eV or more. Those starts moved HSE06's vertical levels by 0.4 eV, and formation energies in both HSE06 and r²SCAN by 0.2, apart from two sites in Si₃N₄. Where we compared them, HSE06's gaps of such cells lay from about 1.5 eV under measured ones (SiO₂ and AlN) to about 1 over (Nb₂O₅), so whether a level near an edge is in a real film's gap isn't settled.", "check_against_measurements": "In HSE06, eleven vertical levels in amorphous oxides were 0.9 eV from measured absorption, photoemission and detrapping energies (root mean square), which misses our bar of 0.6, though an absorption also has the attraction that these leave out. The error in a change was 1.2 eV, against 2.1 for predicting none. HSE06's thermodynamic levels in two silicate glasses failed against redox potentials in melts: under 80% of pairs were in order, and changes were worse than predicting none. A melt compensates each charge and these cells don't, and the errors follow the defect's charge, by about 1 eV for each unit.", "definitions": "A level is the Fermi level at which two relaxed charges are equal in energy, whatever barrier lies between them. A vertical level keeps the atoms of its first charge, and has no attraction between electron and hole. Each method's edges are its own highest filled and lowest empty levels of the same cell with nothing added. They can be tail states, and they and the film's own traps can lie on the miscoordinated atoms that a fast quench leaves. U is the level at which a charge gains an electron less that at which it loses one. It is given only at sites where every carrier is on or beside the defect, and the spin on the Y changes in both steps with no bond between anions made or broken, so its mean needn't be the difference of the mean levels. A carrier counts as spread if under about half of it lies in a sphere of 15 atoms' volume. So small a cell can't hold a shallow, hydrogen-like state. A state with no unpaired electron is spin-restricted. Each method has its own state of each charge, which is the lowest that it found, except that one with a spread carrier has to be 0.7 eV lower to count, and one with a carrier trapped elsewhere 0.5 eV. Charges that weren't tried can be lower, as the film itself can trap further carriers. A bond is any contact within 0.45 Å of the covalent radii's sum that no third atom bridges at over 80°. Formation energies have the Fermi level at the method's own valence edge, and exchange atoms with hcp Y and double hcp La. They leave out what the glass itself gained, where undoing the defect shows a gain. If the Y held all the change, its formal valence would be the charge plus 3. An atom's spin or share is that in its Voronoi cell.", "charges_tried": ["+1", "0", "−1"], "site": "3 of 6", "place_angstrom": [10.28, 5.28, 1.05], "bonds_of_the_La_that_was_there_in_r2scan": "O at 2.33, O at 2.36, O at 2.44, O at 2.53, O at 2.59, O at 2.66, O at 3.09 Å", "the_host_cells_atoms_by_number_of_bonds_in_r2scan": {"Al": {"4": 19, "5": 2}, "La": {"6": 5, "7": 14, "8": 1, "9": 1}, "O": {"3": 23, "4": 38, "5": 2}}, "structure_before_relaxing_made_from_the_r2scan_host": {"lattice_angstrom": [[11.332, 0.289, -0.009], [0.288, 11.696, -0.043], [-0.014, -0.048, 11.391]], "positions_angstrom": {"Al1": [4.22, 6.89, 7.41], "Al2": [6.36, 9.76, 7.39], "Al3": [9.14, 10.61, 2.64], "Al4": [6.61, 5.69, 11.42], "Al5": [6.02, 2.15, 4.17], "Al6": [5.39, 3.03, 1.18], "Al7": [9.27, 9.07, 5.25], "Al8": [6.73, 0.78, 8.24], "Al9": [10.69, 9.24, 0.41], "Al10": [2.46, 10.74, 2.76], "Al11": [7.41, 11.11, 5.25], "Al12": [1.83, 2.21, 9.28], "Al13": [9.64, 5.77, 4.71], "Al14": [2.27, 3.76, 0.57], "Al15": [2.52, 9.67, 0.08], "Al16": [8.37, 2.14, 6.21], "Al17": [7.69, 10.4, 10.29], "Al18": [0.33, 8.42, 3.4], "Al19": [1.83, 5.72, 2.81], "Al20": [10.42, 1.6, 8.35], "Al21": [4.08, 7.48, 1.73], "La22": [7.16, 7.53, 2.71], "La23": [0.74, 7.24, 6.71], "La24": [4.07, 8.84, 4.82], "La25": [1.41, 10.44, 8.62], "La26": [11.18, 1.09, 0.65], "La27": [5.16, 8.24, 10.09], "La28": [1.58, 6.44, 10.12], "La29": [5.7, 11.02, 2.06], "La30": [7.32, 6.85, 6.57], "La31": [8.86, 7.44, 9.9], "La32": [4.57, 4.0, 8.62], "La33": [3.71, 0.55, 6.22], "La34": [1.33, 3.65, 6.16], "La35": [4.19, 0.34, 10.24], "La36": [10.05, 4.83, 7.87], "La37": [11.36, 0.13, 5.2], "La38": [4.44, 5.01, 4.81], "La39": [2.5, 2.06, 3.14], "La40": [8.19, 2.7, 10.36], "La41": [8.75, 2.63, 3.09], "O42": [0.9, 5.41, 8.15], "O43": [11.14, 5.66, 5.6], "O44": [5.4, 5.62, 7.05], "O45": [6.68, 6.4, 9.81], "O46": [0.99, 8.23, 8.74], "O47": [1.59, 5.32, 1.06], "O48": [2.4, 3.65, 10.2], "O49": [7.17, 2.9, 5.22], "O50": [5.68, 11.31, 8.11], "O51": [2.44, 10.52, 6.48], "O52": [1.12, 2.66, 1.25], "O53": [5.78, 10.42, 5.69], "O54": [2.11, 4.34, 3.9], "O55": [7.66, 9.73, 2.36], "O56": [4.38, 2.38, 4.61], "O57": [1.89, 9.23, 3.41], "O58": [7.91, 9.44, 6.34], "O59": [3.21, 10.84, 1.17], "O60": [9.77, 1.91, 5.15], "O61": [5.22, 8.37, 7.45], "O62": [3.37, 9.92, 9.95], "O63": [4.96, 8.77, 2.56], "O64": [3.75, 3.53, 1.46], "O65": [8.91, 7.47, 4.58], "O66": [0.89, 0.22, 2.89], "O67": [9.0, 2.55, 7.82], "O68": [10.5, 9.46, 2.22], "O69": [1.67, 1.52, 5.32], "O70": [3.71, 6.55, 9.04], "O71": [6.22, 3.98, 11.37], "O72": [3.38, 6.54, 3.02], "O73": [3.4, 4.09, 6.66], "O74": [10.83, 7.5, 11.33], "O75": [9.23, 0.47, 2.06], "O76": [9.17, 9.74, -0.37], "O77": [10.13, 1.41, 10.04], "O78": [1.7, 0.75, 10.23], "O79": [11.07, 11.86, 7.42], "O80": [11.04, 9.12, 5.07], "O81": [8.59, 5.1, 5.97], "O82": [5.89, 6.99, 4.61], "O83": [8.08, 6.33, 0.85], "O84": [9.42, 4.93, 10.08], "O85": [7.49, 0.6, 6.64], "O86": [9.46, 3.07, 0.93], "O87": [0.76, 9.86, 11.37], "O88": [0.43, 2.48, 8.23], "O89": [7.25, 9.23, 8.97], "O90": [6.58, 0.5, 3.95], "O91": [6.18, 2.37, 8.69], "O92": [3.1, 7.04, 6.08], "O93": [3.8, 11.29, 3.76], "O94": [7.56, 0.32, 9.71], "O95": [3.06, 8.03, 0.41], "O96": [5.42, 6.73, 0.87], "O97": [9.02, 10.65, 4.44], "O98": [5.25, 1.35, 0.69], "O99": [0.45, 6.73, 3.13], "O100": [9.46, 4.92, 3.2], "O101": [3.29, 1.79, 8.36], "O102": [9.52, 7.13, 7.76], "O103": [6.15, 10.3, -0.23], "O104": [6.32, 3.06, 2.68], "Y105": [10.28, 5.28, 1.05]}}, "gap_in_hse06_ev": 5.32, "gap_in_r2scan_ev": 4.25, "levels": [{"charges": "+1/0", "above_valence_edge_in_hse06_ev": 1.05, "below_conduction_edge_in_hse06_ev": 4.27, "above_valence_edge_in_r2scan_ev": 0.37, "notes_on_hse06": ["Here a carrier lies mainly on the film's atoms beyond the defect's first neighbours at charge +1, in a trap that the film has anyway or that the defect made."]}, {"charges": "0/−1", "above_valence_edge_in_hse06_ev": 4.74, "below_conduction_edge_in_hse06_ev": 0.58, "above_valence_edge_in_r2scan_ev": 3.82, "notes_on_hse06": ["Here a carrier lies mainly on the film's atoms beyond the defect's first neighbours at charge −1, in a trap that the film has anyway or that the defect made."]}], "states_in_hse06": [{"charge": "+1", "unpaired_electrons": 1, "carriers": "some trapped elsewhere in the film", "lowest_of_the_charges_tried_at_fermi_levels": "below 1.05 eV", "formation_energy_in_r2scan_ev": -0.35, "correction_included_in_hse06_ev": 0.04, "bonds_of_the_added_Y": "O at 2.17, O at 2.22, O at 2.28, O at 2.29, O at 2.46, O at 2.54 Å", "atoms_with_most_spin": [{"atom": "O81", "spin": 0.75, "from_the_added_atom_angstrom": 4.9, "bonds": "Al at 1.99, La at 2.47, La at 2.57 Å"}, {"atom": "O43", "spin": 0.22, "from_the_added_atom_angstrom": 5.0, "bonds": "Al at 1.76, La at 2.37, La at 2.44, La at 2.59 Å"}], "other_minima": [{"uncorrected_energy_over_this_in_hse06_ev": 0.59, "unpaired_electrons": 1, "carriers": "on or beside the defect"}], "unpaired_electrons_tried_in_either_method": [1], "starts": {"HSE06": 3, "r²SCAN": 10}, "largest_force_ev_per_angstrom": 0.015, "relaxed_positions_of_atoms_that_moved_over_0.15_angstrom": {"Al13": [10.08, 6.06, 4.28], "Al19": [1.67, 5.66, 2.82], "La23": [0.89, 7.24, 6.71], "La30": [7.37, 6.78, 6.34], "La41": [8.87, 2.79, 3.07], "O47": [1.31, 5.21, 1.1], "O49": [7.31, 2.96, 5.19], "O52": [1.29, 2.47, 1.23], "O64": [3.74, 3.69, 1.53], "O65": [8.98, 7.54, 4.42], "O72": [3.21, 6.52, 2.96], "O73": [3.32, 4.22, 6.66], "O81": [8.97, 5.06, 5.59], "O82": [5.92, 6.92, 4.47], "O98": [5.06, 1.38, 0.78], "O99": [0.3, 6.7, 3.39], "O100": [9.77, 5.0, 2.95], "O102": [9.26, 6.96, 7.75], "Y105": [10.13, 5.28, 0.83]}}, {"charge": "0", "unpaired_electrons": 0, "lowest_of_the_charges_tried_at_fermi_levels": "above 1.05 eV and below 4.74 eV", "formation_energy_in_r2scan_ev": 0.02, "bonds_of_the_added_Y": "O at 2.21, O at 2.22, O at 2.25, O at 2.39, O at 2.46, O at 2.55 Å", "unpaired_electrons_tried_in_either_method": [0], "starts": {"HSE06": 1, "r²SCAN": 9}, "largest_force_ev_per_angstrom": 0.037, "relaxed_positions_of_atoms_that_moved_over_0.15_angstrom": {"O47": [1.35, 5.18, 1.08], "O49": [7.3, 2.84, 5.13], "O52": [1.32, 2.44, 1.2], "O86": [9.56, 3.19, 0.91], "O98": [5.07, 1.36, 0.74], "O100": [9.62, 5.0, 3.1], "Y105": [10.13, 5.33, 0.96]}}, {"charge": "−1", "unpaired_electrons": 1, "carriers": "some trapped elsewhere in the film", "lowest_of_the_charges_tried_at_fermi_levels": "above 4.74 eV", "formation_energy_in_r2scan_ev": 3.84, "correction_included_in_hse06_ev": 0.16, "bonds_of_the_added_Y": "O at 2.20, O at 2.25, O at 2.25, O at 2.34, O at 2.45, O at 2.59 Å", "atoms_with_most_spin": [{"atom": "La36", "spin": 0.33, "from_the_added_atom_angstrom": 4.6, "bonds": "O at 2.32, O at 2.35, O at 2.42, O at 2.46, O at 2.59, O at 2.86, O at 3.11 Å"}, {"atom": "La31", "spin": 0.2, "from_the_added_atom_angstrom": 3.7, "bonds": "O at 2.36, O at 2.47, O at 2.55, O at 2.56, O at 2.60, O at 2.60 Å"}, {"atom": "La30", "spin": 0.17, "from_the_added_atom_angstrom": 6.4, "bonds": "O at 2.23, O at 2.35, O at 2.36, O at 2.60, O at 2.65, O at 2.71, O at 2.78 Å"}], "other_minima": [{"uncorrected_energy_over_this_in_hse06_ev": 0.59, "unpaired_electrons": 1, "carriers": "on or beside the defect"}], "unpaired_electrons_tried_in_either_method": [1], "starts": {"HSE06": 2, "r²SCAN": 11}, "largest_force_ev_per_angstrom": 0.048, "relaxed_positions_of_atoms_that_moved_over_0.15_angstrom": {"Al7": [9.36, 8.94, 5.58], "Al13": [9.76, 5.9, 4.56], "La30": [7.27, 6.87, 6.41], "La31": [8.94, 7.48, 9.57], "La36": [9.9, 4.85, 7.71], "La41": [8.86, 2.76, 3.1], "O42": [0.62, 5.5, 8.23], "O45": [6.8, 6.55, 9.95], "O47": [1.34, 5.18, 1.07], "O49": [7.3, 2.83, 5.16], "O52": [1.31, 2.43, 1.19], "O53": [5.63, 10.46, 5.73], "O58": [7.71, 9.43, 6.27], "O75": [9.3, 0.5, 2.21], "O81": [8.62, 5.21, 5.76], "O83": [8.09, 6.22, 1.03], "O97": [9.06, 10.58, 4.58], "O98": [5.1, 1.37, 0.73], "O100": [9.71, 4.96, 3.09], "O102": [9.67, 7.9, 7.11], "Y105": [10.1, 5.34, 0.91]}}]}